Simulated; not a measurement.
{"formula": "LaSe2", "space_group": "Pma2", "property": "refractive index and optical absorption", "method": {"name": "r²SCAN+rVV10 by independent particles, moved to HSE06's gap, without excitons, local fields, phonons or spin–orbit coupling", "program": "dft", "known_error": "In our tests on 54 crystals with direct gaps over 1.2 eV, it missed the refractive index measured below the gap by 3% on average, while Abbe numbers were about a quarter too high, and absorption near the edge was often only half the measured."}, "notes": ["r²SCAN+rVV10 misplaces the f levels of La, so the transitions from or to them are unreliable."], "caution": "The crystal's structure or ground state is in some doubt; see the notes after the results.", "structure": {"cell": {"a": 8.485, "b": 4.248, "c": 8.61}, "sites": [["La", "2a", 0, 0, 0], ["La", "2c", 0.25, 0.4644, 0.4474], ["Se", "2a", 0, 0, 0.3587], ["Se", "2b", 0, 0.5, 0.7277], ["Se", "2c", 0.25, 0.4906, 0.0904], ["Se", "2c", 0.25, 0.8942, 0.7247]], "relaxed_in": "r²SCAN+rVV10", "starting_structure": "a guess, made by putting other elements into another crystal's structure, and relaxing or resizing it with learned potentials"}, "values": {"refractive_index_at_long_wavelengths": 3.51, "electronic_permittivity": 12.3, "refractive_index_at_589_nm": 3.43, "refractive_index_at_589_nm_by_polarisation": {"along a": 3.86, "along b": 3.64, "along c": 3.08}, "birefringence_at_long_wavelengths": 1.226, "birefringence_at_589_nm": 0.788, "abbe_number": null, "onset_of_direct_absorption_at_1_per_μm_eV": 1.55, "onset_above_band_gap_eV": 1.02, "onset_of_direct_absorption_at_10_per_μm_eV": 1.59, "direct_absorption_at_589_nm_per_μm": 36, "efficiency_of_an_ideal_solar_cell_0.5_μm_thick_by_direct_absorption_percent": 6.3}, "ground_state": {"method": "r²SCAN+rVV10", "program": "dft", "energy_above_hull_meV_per_atom": 7, "magnetic_order": "none"}, "notes_on_the_results": {"notes": ["Every transition is moved up by 0.32 eV, which makes the least direct gap 1.19 eV, as in HSE06. The band gap in HSE06 is 0.53 eV, and without phonons nothing is absorbed between the two.", "The transition across r²SCAN+rVV10's least direct gap, at Γ, is forbidden or nearly so: its Kane energy 2|p|²/m is under 0.01 eV. The first transition at that point whose mean Kane energy is 1 eV or more lies 1.64 eV higher.", "Direct absorption that is under 1 per μm, but can still matter in a thick piece, begins at the least direct gap of 1.19 eV.", "Some polarisation reaches 1 per μm at 1.54 eV, and at 1.80 eV all of them do, a spread of 0.26 eV. By axis, it is first reached at 1.54 eV along a, 1.56 eV along b and 1.80 eV along c.", "Up to 8 eV, the mean ε₂, smoothed by 0.1 eV, has peaks of 16 at 1.9 eV and 11 at 5.9 eV.", "Light of 589 nm lies above the direct gap, so the index there is the real part of a complex one, which we haven't tested and which can change fast with the wavelength. The mean index doesn't rise from 656 nm to 486, where it is 4.35 and 2.87, so it has no Abbe number.", "Sunlight (AM1.5G) offers 65.6 mA/cm² above the band gap of 0.53 eV, of which a film 500 nm thick on a mirror, with no reflection at its front, absorbs 27.5 by direct transitions. With only the radiative loss of a perfect absorber with that gap, a film's efficiency would be 6.3%. With so indirect a gap a real film also absorbs with a phonon's help, as silicon does, and could be far more efficient.", "The onsets share the error of HSE06's gap. In our tests on 27 semiconductors to which it gave under 1 eV, HSE06 missed the measured gap by 0.2 eV on average.", "The remaining notes are on the crystal's structure and ground state.", "The crystal lies 7 meV per atom above another structure of this formula, one from the Materials Project in space group P2_1/c.", "In r²SCAN+rVV10, a gap as narrow as this crystal's is often half the real one, or less."]}, "run_times": {"this_property": ["HSE06 single point with band energies (12 atoms, 72 k-points, bands at 3 k-points): 60 s on 16 vCPUs (AMD EPYC).", "r²SCAN+rVV10 single point with independent-particle optics (12 atoms, 108 k-points, 191 bands, k·p interpolation between the k-points): 2.1 min on 4 vCPUs (Intel Xeon).", "r²SCAN+rVV10 single point with independent-particle optics (12 atoms, 108 k-points, 1 k-point for the optics, 67 empty bands): 61 s on 4 vCPUs (Intel Xeon).", "Together these used 29 vCPU-minutes."]}}